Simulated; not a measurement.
{"formula": "Bi4Si3O12", "space_group": "I-43d", "property": "the electronic and static permittivities, Born charges and optical vibrations at Γ", "method": {"name": "the dielectric response, starting from the crystal as relaxed in r²SCAN", "program": "our DFT code", "run_in": "r²SCAN", "as_run": ["Our DFT code calculated the response to a field and the vibrations at Γ by perturbation theory in r²SCAN, for the relaxed crystal."], "by_quantity": ["birefringence: r²SCAN, of the electrons alone, at long wavelengths; in size", "refractive index: r²SCAN, of the electrons alone, at long wavelengths"], "in_general": "Perturbation theory gives the electronic permittivity and, except in most magnets, the Born charges. Where it can't take the ground state's functional, another stands in. Harmonic vibrations give the ions' part. Against measurements, r²SCAN's electronic permittivity was typically 5% off (HSE06's 2%), at worst 31% high or 66% low, and the top frequency 3%. Across 120 crystals, r²SCAN's static permittivity was typically 4% off below 20, and 21% above. Our DFT code gives the electrons' response and force constants. A repeat uses VASP. Our own scripts take slopes where runs give only forces or Berry phases, impose symmetry and sum rules, find the modes, and apply Gonze and Lee's formulas."}, "notes": ["Our DFT code calculated the response to a field and the vibrations at Γ by perturbation theory in r²SCAN, for the relaxed crystal."], "values": {"electronic_permittivity": 3.93, "static_permittivity": 15.6, "refractive_index": 1.982, "birefringence": 0, "lowest_optical_vibration_at_Γ_in_cm⁻¹": 54, "highest_vibration_at_Γ_without_the_longitudinal_shift_in_cm⁻¹": 984, "highest_vibration_at_Γ_with_the_longitudinal_shift_in_cm⁻¹": 994}, "structure": {"cell": {"a": 10.311}, "sites": [["Bi", "16c", 0.0839, 0.0839, 0.0839], ["Si", "12a", 0.375, 0, 0.25], ["O", "48e", 0.038, 0.1179, 0.6903]], "relaxed_in": "r²SCAN", "starting_structure": "a measured one from the Crystallography Open Database"}, "notes_on_the_results": {"notes": ["Electronic permittivity ε∞, with the ions held: 3.93. Well below the gap and above the vibrations, the mean gives a refractive index of 1.982.", "Born charges in e, as means over directions: Bi +4.26 (principal values +3.56, +4.61 and +4.61), Si +3.66 (principal values +3.26, +3.85 and +3.85), O −2.33 (principal values −3.47, −2.37 and −1.16).", "Static permittivity, with the ions free and the cell held: 15.6. Of the 11.6 that the ions add to the mean, 7.04 comes from the vibration at 170 cm⁻¹ (kinetic energy 66% O, 18% Bi and 16% Si) and 1.06 from that at 66 cm⁻¹ (90% Bi). The polar vibrations' mean frequency, weighted by what each adds and taken over inverse squares, is 147 cm⁻¹.", "Optical vibrations at Γ, without the longitudinal shift, run from 54 to 984 cm⁻¹, and number 111. The lowest one's kinetic energy is 86% Bi and 13% O, and the highest one's 61% O and 39% Si. With the field that a long polar wave brings, the highest frequency in any direction is 994 cm⁻¹."]}, "run_times": {"this_calculation": ["Our DFT code, r²SCAN DFPT Γ-point phonons, permittivity and Born charges with their ground state (38 atoms, 3×3×3 k-mesh): 90 s on one H100 GPU."]}}